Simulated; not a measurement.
{"formula": "ZnS", "space_group": "P6_3mc", "property": "effective masses", "method": {"name": "r²SCAN without spin–orbit coupling or phonons, as the bare bands' conductivity masses, averaged over each edge's carriers at 300 K", "program": "The DFT code and BoltzTraP2 26.3.1", "known_error": "In our tests against HSE06 with spin–orbit coupling, r²SCAN's mean masses were 8% off for the electrons of 12 semiconductors and 13% off for the holes of nine, which were mostly too light."}, "notes": ["A carrier's mass is the harmonic mean over directions.", "The distance to the next band is the least at one k-point, among the states within 0.1 eV of the edge.", "Spin–orbit coupling splits a degenerate valence top, and can make the holes' density-of-states mass lighter.", "The remaining notes are on the crystal's structure and ground state.", "The gap in r²SCAN is typically 20 to 30% too narrow, by our tests."], "structure": {"cell": {"a": 3.81, "c": 43.577}, "sites": [["Zn", "2a", 0, 0, 0], ["Zn", "2a", 0, 0, 0.2142], ["Zn", "2b", "1/3", "2/3", 0.0714], ["Zn", "2b", "1/3", "2/3", 0.2856], ["Zn", "2b", "1/3", "2/3", 0.4286], ["Zn", "2b", "1/3", "2/3", 0.6428], ["Zn", "2b", "1/3", "2/3", 0.8571], ["S", "2a", 0, 0, 0.0535], ["S", "2a", 0, 0, 0.2677], ["S", "2b", "1/3", "2/3", 0.1249], ["S", "2b", "1/3", "2/3", 0.3391], ["S", "2b", "1/3", "2/3", 0.4821], ["S", "2b", "1/3", "2/3", 0.6963], ["S", "2b", "1/3", "2/3", 0.9107]], "relaxed_in": "r²SCAN", "starting_structure": "a calculated one from the Materials Project"}, "values": {"electron_mass_mₑ": 0.2, "electron_masses_by_direction_mₑ": {"in the ab plane": 0.21, "along c": 0.19}, "electron_density_of_states_mass_mₑ": 0.2, "effective_density_of_conduction_states_at_300_K_per_cm3": 2.2e+18, "conduction_bottom_at": "Γ", "distance_to_the_next_conduction_band_eV": 0.0, "hole_mass_mₑ": 1.3, "hole_masses_by_direction_mₑ": {"in the ab plane": 1.1, "along c": 1.6}, "hole_density_of_states_mass_mₑ": 2.0, "effective_density_of_valence_states_at_300_K_per_cm3": 7e+19, "valence_top_at": "Γ", "distance_to_the_next_valence_band_eV": 0.0}, "measured": ["Measured on ZnS (hexagonal (C6v)): electron mass 0.28 m_e (single crystal).", "Measured on ZnS (wurtzite, P63mc): electron mass 0.27 m_e (in the basal plane).", "Measured on ZnS (wurtzite, P63mc): electron mass 0.28 m_e (along c).", "Measured on ZnS (F-43m): electron mass 0.2 m_e (infrared cyclotron resonance in pulsed fields).", "Measured on ZnS (wurtzite, P63mc): electron mass 0.28 m_e (in the basal plane).", "Measured on ZnS (phase not stated): hole mass 0.57 m_e (weighted average).", "Measured on ZnS (α, P63mc): hole mass 0.5 m_e (in the basal plane).", "Measured on ZnS (phase not stated): hole mass 1.4 m_e (along c).", "Measured on ZnS (wurtzite, P63mc): hole mass 0.6 m_e.", "Measured on ZnS (hexagonal): hole mass 0.49 m_e (in the basal plane, heavy hole).", "Measured on ZnS (wurtzite, P63mc): hole mass 1.4 m_e (along c, top valence band (Γ9), approximate).", "Measured on ZnS (phase not stated): hole mass 0.58 m_e.", "Measured on ZnS (phase not stated): hole mass 0.49 m_e (in the basal plane).", "Measured on ZnS (hexagonal): hole mass 1.4 m_e (along c, heavy hole)."], "ground_state": {"method": "r²SCAN", "program": "dft", "energy_above_hull_meV_per_atom": 0, "magnetic_order": "none"}, "notes_on_the_results": {"notes": ["Two bands meet at the valence top."]}, "run_times": {"this_property": ["r²SCAN single point with band energies, 6 runs (28 atoms, 36 k-points): from 17 s (bands at 16 k-points) to 1.9 min (bands at 320 k-points) on 16 vCPUs (AMD EPYC), summing to 5.6 min.", "BoltzTraP2, band interpolation and Boltzmann transport (28 atoms, 21 bands, 234 irreducible k-points): 10 s on 4 vCPUs (Intel Xeon).", "Together these used 90 vCPU-minutes."]}}